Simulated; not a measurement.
{"formula": "GdCBr", "space_group": "C2/m", "property": "altermagnetism and spin splitting", "method": {"name": "r²SCAN+rVV10", "program": "dft", "known_error": "Its classing of a given order agreed with a second analysis for all 137 antiferromagnets in our tests, so it is as sure as the calculated order and structure."}, "notes": ["In the calculated order, spins are opposed in all of the Gd–Gd pairs at 3.45 Å and in none at 3.83 Å. The real crystal's pattern can be another.", "The remaining notes are on the crystal's structure and ground state.", "Without a U, r²SCAN+rVV10 can turn an insulating oxide or halide with moments into a metal."], "caution": "The crystal's structure or ground state is in some doubt; see the notes after the results.", "values": {"is_altermagnet": false, "largest_spin_moment_within_a_sphere_μB": 6.9}, "structure": {"cell": {"a": 7.033, "b": 3.83, "c": 9.888, "beta": 94.62}, "sites": [["Gd", "4i", 0.144, 0, 0.1496], ["C", "4i", 0.4257, 0, 0.0373], ["Br", "4i", 0.1761, 0, 0.6598]], "relaxed_in": "r²SCAN+rVV10", "starting_structure": "a calculated one from the Materials Project"}, "ground_state": {"method": "r²SCAN+rVV10", "program": "dft", "energy_above_hull_meV_per_atom": 0, "magnetic_order": "antiferromagnetic"}, "notes_on_the_results": {"notes": ["It isn't an altermagnet, since a translation takes one spin's atoms to the other's, which makes the two spins' bands the same at every k-point. None of the orders that were searched is one.", "The remaining notes are on the crystal's structure and ground state.", "r²SCAN+rVV10 can choose the wrong magnetic order in a metal."]}}